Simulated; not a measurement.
{"formula": "Li2MgGeCl6", "space_group": "R3", "property": "band gap", "method": {"name": "HSE06, without phonons or spin–orbit coupling, but for the values that name the coupling", "program": "dft"}, "notes": ["HSE06's band edges were sought on its k-mesh, at points where the ground state's bands lie at or near their edges, and where its own levels pointed to a narrower gap. So a place that symmetry doesn't fix is usually taken from those bands, and is only rough.", "Coordinates of k are in the reciprocal axes of the conventional cell."], "values": {"band_gap_eV": 4.89, "gap_type": "indirect, but nearly direct", "valence_top_at": "near k = (0, 0.25, 1.2)", "conduction_bottom_at": "zone-boundary point k = (0.5, 0, 0.5)", "least_direct_gap_eV": 4.91, "least_direct_gap_at": "zone-boundary point k = (0, 0, 1.5)", "band_gap_with_spin_orbit_eV": 4.87}, "structure": {"cell": {"a": 6.422, "c": 17.729}, "sites": [["Li", "3a", 0, 0, 0], ["Li", "3a", 0, 0, 0.4932], ["Mg", "3a", 0, 0, 0.6889], ["Ge", "3a", 0, 0, 0.1926], ["Cl", "9b", 0.0128, 0.7001, 0.5976], ["Cl", "9b", 0.0117, 0.3401, 0.7596]], "relaxed_in": "r²SCAN", "starting_structure": "a calculated one from the Alexandria database"}, "ground_state": {"method": "r²SCAN", "program": "dft", "energy_above_hull_meV_per_atom": 53, "band_gap_eV": 4.28, "magnetic_order": "none"}, "notes_on_the_results": {"notes": ["The gap with spin–orbit coupling is HSE06's, less the 0.02 eV that the coupling takes from the gap in r²SCAN on this structure."], "on_the_method": {"known_error": "In our tests on ten ionic halides to which it gave 4 to 6 eV, HSE06 was 1.1 to 2.6 eV narrower than the measured band gap."}}, "run_times": {"this_property": ["HSE06 single point with band energies (10 atoms, 3×3×3 k-mesh, bands at 6 k-points): 14 s on 16 vCPUs (Intel Xeon).", "r²SCAN+SOC single point with band energies (10 atoms, 4×4×4 k-mesh, with a search for the band edges over many further k-points): 15 s on 16 vCPUs (Intel Xeon).", "Together these used 7.7 vCPU-minutes.", "Of these, the runs added for a study of the band edges with spin–orbit coupling (methods run: r²SCAN+SOC) used 4.0 vCPU-minutes.", "A calculation may also rest on runs that weren't added for it."]}}